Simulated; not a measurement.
{"formula": "Rb3Cu8S6", "space_group": "C2/m", "property": "optical response and colour of a metal", "method": {"name": "r²SCAN", "program": "dft", "known_error": "In our tests on 21 metals, its reflectance near 633 nm missed the measured one by 4 percentage points in the median, but by 19 to 28 in copper, TiN and AuAl₂, and in an earlier test by 38 in VN."}, "notes": ["The spectrum is that of independent particles, without local fields or spin–orbit coupling. The free electrons' damping isn't calculated, but taken as 0.1 eV. The transitions between bands are smeared by 0.1 eV, and their lifetimes, which would smooth peaks and dips, are left out.", "A reflectance is a flat surface's at normal incidence, and the colour is that of its mirror reflection in daylight. They and ε are means over polarisations. The film is free-standing and has that mean ε, and the sunlight is AM1.5G. The sphere is far smaller than the wavelength, and a value for a range is a mean over photon energy.", "r²SCAN puts the filled d bands of Cu too high, so any transitions from them begin too low, in a true metal by some tenths of an eV.", "The lowest plasmon is taken as the first energy at which ε₁ rises through zero with an ε₂ under 2, or under 5 if that zero is sharp. The strongest peak of energy loss can lie far higher. Over 8 eV ε₁ often grazes zero, so the plasmon can be many eV wide, and another zero could have counted. Its energy hasn't been tested against measurement."], "values": {"unscreened_plasma_energy_of_free_electrons_eV": 1.47, "least_unscreened_plasma_energy_over_polarisations_eV": 0.46, "polarisation_of_plasmon_and_onset": "in the direction in which the crystal conducts best", "lowest_plasmon_eV": 12.73, "interband_onset_eV": null, "reflectance_percent": {"450 nm": 26, "550 nm": 22, "633 nm": 21, "650 nm": 21}, "permittivity_at_633_nm": {"ε1": 6.9, "ε2": 1.6}, "interband_ε2": {"0.5 eV": 4.7, "0.75 eV": 1.7, "1 eV": 1.4, "1.25 eV": 0.49, "1.5 eV": 1.1, "2 eV": 1.6, "3 eV": 3.3, "5 eV": 5.6}, "colour_CIELAB": {"L*": 54, "a*": 0, "b*": -6, "C*": 6}, "sunlight_absorbed_by_an_opaque_piece_percent": 79, "daylight_through_a_10_nm_film_percent": 74, "width_of_hyperbolic_range_eV": 0.36, "absorption_of_a_small_sphere_in_water_um2_per_um3": {"400 to 700 nm": 5.7, "700 to 1350 nm": 2.6}, "mean_interband_ε2_from_800_to_2500_nm": 1.4}, "structure": {"cell": {"a": 17.852, "b": 3.86, "c": 9.955, "beta": 107.93}, "sites": [["Rb", "2a", 0, 0, 0], ["Rb", "4i", 0.1923, 0, 0.2999], ["Cu", "4i", 0.0159, 0, 0.6393], ["Cu", "4i", 0.1968, 0, 0.9119], ["Cu", "4i", 0.405, 0, 0.2061], ["Cu", "4i", 0.4125, 0, 0.4627], ["S", "4i", 0.1497, 0, 0.6538], ["S", "4i", 0.3361, 0, 0.9805], ["S", "4i", 0.4609, 0, 0.6999]], "relaxed_in": "r²SCAN", "starting_structure": "a measured one from the Crystallography Open Database"}, "ground_state": {"method": "r²SCAN", "program": "dft", "energy_above_hull_meV_per_atom": 27, "magnetic_order": "none"}, "notes_on_the_results": {"notes": ["The free electrons' plasma energy is 1.47 eV (2.1 along b, 1.4 at 49° from c and 0.5 at 31° from a). The plasmon is given for light polarised in the direction in which the crystal conducts best. That polarisation's ε₁ first rises through zero at 0.99 eV, but with an ε₂ of 2.1 that is too damped to count as a plasmon. With such a loss a zero counts only if its width is under a fifth of its energy, and this one's width is 0.40 eV. The lowest zero that is sharp, or has little loss, is the plasmon at 12.73 eV.", "Up to 8 eV, the mean ε₂ of the transitions between bands has local peaks of 6.3 at 4.1 eV, 5.6 at 5.0 eV and 6.5 at 7.6 eV. For light polarised in the direction in which the crystal conducts best, the ε₂ of the transitions between bands is already over 1 at 0.3 eV, the lowest energy that is looked at, so no onset is given. But it falls under 1 higher up. Counting only energies below 5 eV, it stays there longest from 1.06 eV, and that stretch ends at 1.87 eV. A clear window, in which it stays under 1 just above the plasmon, is looked for only where the plasmon lies under 5 eV.", "Between 0.5 and 5 eV, a small sphere of it in water absorbs with its most prominent peak at 0.65 eV, where its cross-section for each volume is 15 μm² per μm³ and ε is −3.9 + 3.1i for the polarisation that absorbs most. By 5 eV that cross-section has risen further, to 32. The sphere's plasmon needs ε₁ near −3.5 and a small ε₂.", "From 0.3 eV, the lowest energy that is looked at, to 0.66 eV the crystal is hyperbolic: ε₁ is negative for one polarisation and positive for another, and in both larger in size than ε₂. The loss matters least at 0.52 eV, where ε is −12 + 5.0i along b and 5.2 + 1.5i at 33° from a. Its upper end is set by the negative ε₁, and just beyond it ε is −3.0 + 3.2i along b."]}, "run_times": {"this_property": ["r²SCAN single point with independent-particle optics (17 atoms, 192 k-points, 96-point k-mesh for the optics, 203 bands, k·p interpolation between the k-points): 63 s on 16 vCPUs (AMD EPYC)."]}}